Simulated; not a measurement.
{"formula": "Ti2IrPt", "space_group": "Cmmm", "property": "Mössbauer parameters", "of": {"nucleus": "193Ir"}, "method": {"name": "r²SCAN", "program": "dft", "known_error": "These runs use the DFT code's usual PAW data, as the ground state did."}, "notes": ["The hyperfine field rests on the calculated magnetic order, leaves out its orbital and dipolar parts, which can be as large, and isn't given as a value. It has hardly been tested at this nucleus, and may be several times off.", "Spin–orbit coupling is left out, which can move the gradients at and beside Ir and Pt. In our tests it moved some heavy elements' by next to nothing, and Bi's in Bi₂Se₃ by over half.", "The gradients are those of the magnetic state, whose order, uneven filling of the orbitals or slight distortion can give a site a gradient or an asymmetry that the structure's symmetry forbids."], "caution": "The crystal's structure or ground state is in some doubt; see the notes after the results.", "values": {"sites": {"Ir": {"isomer_shift_mm_per_s": 1.19, "quadrupole_splitting_mm_per_s": -1.8, "Vzz_1e21_V_per_m2": -11.6, "asymmetry": 0.18, "Vzz_axis": "along c (towards a neighbouring Ir)", "contact_hyperfine_field_T": null}}}, "structure": {"cell": {"a": 5.719, "b": 7.376, "c": 2.867}, "sites": [["Ti", "4e", 0.25, 0.25, 0], ["Ir", "2c", 0.5, 0, 0.5], ["Pt", "2d", 0, 0, 0.5]], "relaxed_in": "r²SCAN", "starting_structure": "a calculated one from the Alexandria database"}, "ground_state": {"method": "r²SCAN", "program": "dft", "energy_above_hull_meV_per_atom": 40, "magnetic_order": "antiferromagnetic"}, "notes_on_the_results": {"notes": ["The parameters are for atoms at rest. Velocities are for the γ ray of 73 keV. The splitting has the sign of eQVzz, for the ground level's tabulated quadrupole moment Q of +751 mb (Stone, IAEA, INDC(NDS)-0833, 2021).", "At Ir the calculation gives a contact hyperfine field of zero.", "By Löwdin's projections in the DFT code, Ir's d orbitals hold 8.01 electrons, and dxy + dx²−y² − (dxz + dyz)/2 − dz² is 0.00, with z along the axis of Vzz. These counts move charge from anions to cations, so they compare only between sites with like neighbours, and to about 0.03 electron. A positive imbalance makes Vzz more positive, but uneven p orbitals, which aren't counted, often outweigh it.", "The isomer shift is against Ir metal, from the density at the nucleus by a straight line that is fitted to the measured shifts of 7 sites. So few sites make the known error itself unsure, and five of them are complex ions, which we calculated in salts of our own choice.", "The remaining notes are on the crystal's structure and ground state.", "DFT often gives a metal weak moments that the real one lacks, so this one's may not be real."]}, "run_times": {"this_property": ["r²SCAN single point with electric field gradients (8 atoms, 3,200 k-points, spin-polarised): 2.6 min on 16 vCPUs (Intel Xeon).", "r²SCAN single point with electric field gradients on a coarser k-mesh as a check (8 atoms, 1,536 k-points, spin-polarised): 89 s on 16 vCPUs (Intel Xeon).", "r²SCAN single point (8 atoms, 1,764 k-points, spin-polarised): 2.3 min on 16 vCPUs (Intel Xeon).", "Together these used 1.7 vCPU-hours."]}}